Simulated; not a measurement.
{"formula": "Rb2Ag2PdCl6", "space_group": "C2/m", "property": "relaxed structure and formation energy", "method": {"name": "r²SCAN+rVV10", "program": "dft"}, "notes": ["A learned potential took the relaxation's first steps, and DFT finished it. No distortion of lower symmetry was looked for, except any that an order of spins or orbitals brings, so the crystal may be unstable against one.", "The hull is built from a list of measured and predicted phases of these elements, in the same method. Most of those were relaxed by a learned potential and then loosely by DFT, which in a few left the potential's cell as it was.", "In our tests the cohesive energies of 22 transition metals missed by 0.4 eV per atom on average, and a compound carries its elements' errors in proportion.", "A label such as Cl1 counts that element's sites, in the structure's order.", "The formation energy is relative to bcc Rb, fcc Ag, fcc Pd (ferromagnetic in r²SCAN+rVV10, unlike the real metal; the moments lower that metal by about 10 meV per Pd atom) and Cl₂ molecules.", "Our list of phases has no other structure of this formula, so none was compared.", "r²SCAN+rVV10 puts Cu's and Ag's filled d levels too high, so such a compound's gap is typically 1 to 2 eV too narrow, and can close."], "structure": {"cell": {"a": 15.411, "b": 6.901, "c": 5.478, "beta": 97.57}, "sites": [["Rb", "4i", 0.1968, 0, 0.726], ["Ag", "4i", 0.4612, 0, 0.2425], ["Pd", "2a", 0, 0, 0], ["Cl", "4i", 0.3045, 0, 0.2655], ["Cl", "8j", 0.0795, 0.2327, 0.235]], "relaxed_in": "r²SCAN+rVV10", "before_relaxation": {"source": "a calculated one from the Alexandria database", "space_group": "C2/m", "cell": {"a": 15.503, "b": 7.096, "c": 5.944, "beta": 101.01}, "sites": [["Rb", "4i", 0.2071, 0, 0.7108], ["Ag", "4i", 0.4621, 0, 0.2428], ["Pd", "2a", 0, 0, 0], ["Cl", "4i", 0.3047, 0, 0.2538], ["Cl", "8j", 0.075, 0.2296, 0.2401]]}}, "values": {"formation_energy_eV_per_atom": -1.276, "energy_above_hull_meV_per_atom": 30, "cohesive_energy_eV_per_atom": 3.12, "band_gap_eV": 1.65, "gap_is_direct": false, "least_direct_gap_eV": 1.69, "density_g_per_cm3": 4.06, "volume_Å3_per_atom": 26.25, "magnetic_order": "none", "dimensions_of_bonding": 3, "is_polar": false, "nearest_neighbours_Å": {"Pd–Cl": 2.31, "Ag–Cl": 2.43, "Rb–Cl": 3.19}, "neighbours": {"Rb": "10 Cl (6 at 3.19 to 3.45 and 4 at 3.87 to 3.89 Å) and 1 Pd at 3.56 Å [2 more Cl at 4.58 Å]", "Ag": "5 Cl (1 at 2.43, 2 at 2.60 and 2 at 3.19 Å) and 2 Ag at 2.92 and 3.05 Å [2 more Cl at 3.53 Å]", "Pd": "4 Cl at 2.31 Å [PdCl₄ square]", "Cl1": "1 Ag at 2.43 Å and 4 Rb (1 at 3.19, 1 at 3.20 and 2 at 3.45 Å)", "Cl2": "1 Pd at 2.31 Å, 3 Ag (1 at 2.60, 1 at 3.19 and 1 at 3.53 Å) and 3 Rb (1 at 3.43, 1 at 3.87 and 1 at 3.89 Å)"}, "shortest_distances_of_other_pairs_Å": {"Ag–Pd": 3.77}, "lowest_mixture_of_other_formulas": [{"formula": "Rb2PdCl4", "space_group": "P4/mmm", "share_of_atoms": 0.636, "formation_energy_eV_per_atom": -1.667, "structure_is_from": "the Materials Project"}, {"formula": "AgCl", "space_group": "Fm-3m", "share_of_atoms": 0.364, "formation_energy_eV_per_atom": -0.673, "structure_is_from": "the Materials Project"}], "energy_above_that_mixture_meV_per_atom": 30}, "notes_on_the_results": {"notes": ["Through its 5 Cl, Ag shares a face with 1 Ag, and edges with 2 Pd. Through its 4 Cl, Pd shares edges with 4 Ag. That count leaves out Rb.", "No moments survive from a start with parallel spins.", "The band gap is indirect, from Γ to the zone-boundary point k = (0.5, 0.5, −0.5). The least direct gap lies at the zone-boundary point k = (0.5, 0.5, −0.5). Here k is in the reciprocal axes of the conventional cell."], "on_the_method": {"known_error": "On compounds with a large volume per atom in our tests, it missed measured formation enthalpies by 0.06 eV per atom and volumes by 1.7% on average. Its competing phases and elements may have used any of our builds. Put on one zero, their energies agreed within 0.13 meV per atom in nine of ten, but about one magnetic run in fifty ended in another state."}}, "run_times": {"relaxation_and_ground_state": ["The learned potential PET-MAD, first guess at the structure, which DFT may not use (11 atoms): 12 s on 4 vCPUs (Intel Xeon).", "r²SCAN+rVV10 single point (11 atoms, 32 k-points, spin-polarised): 23 s on 4 vCPUs (Intel Xeon).", "r²SCAN+rVV10 single point (11 atoms, 147 k-points): 5 s on 16 vCPUs (AMD EPYC).", "r²SCAN+rVV10 relaxation (11 atoms, 32 k-points, 7 steps): 6 s on 16 vCPUs (AMD EPYC).", "r²SCAN+rVV10 single point with band energies (11 atoms, 48 k-points, bands at 78 k-points): 5 s on 16 vCPUs (AMD EPYC).", "r²SCAN+rVV10 single point with band energies (11 atoms, 48 k-points, bands at 12 k-points): 16 s on 4 vCPUs (Intel Xeon).", "Together these used 7.7 vCPU-minutes."]}}